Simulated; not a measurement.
{"formula": "Sc2TiNi2", "space_group": "P4/mbm", "property": "plasma frequency and Fermi velocity", "method": {"name": "r²SCAN", "program": "The DFT code and BoltzTraP2 26.3.1", "known_error": "In our tests on 28 metals, its plasma frequencies missed the measured ones by 13% in the median and were mostly too high, most of all in the magnets Fe and FeSn, at 1.7 and 2.6 times the measured."}, "notes": ["BoltzTraP2 interpolated the bands from 1980 irreducible k-points. The sums over the Fermi surface are at 300 K, without spin–orbit coupling. The plasma frequency is Drude's, unscreened. All electrons are taken to have one mean free path λ, which isn't calculated. Correlations that make electrons heavier are left out."], "values": {"plasma_frequency_eV": 2.93, "rms_fermi_velocity_1e5_m_per_s": 2.33, "resistivity_times_mean_free_path_1e-16_ohm_m2": 15.0}, "structure": {"cell": {"a": 6.257, "c": 4.259}, "sites": [["Sc", "4g", 0.1743, 0.6743, 0], ["Ti", "2b", 0, 0, 0.5], ["Ni", "4h", 0.3681, 0.8681, 0.5]], "relaxed_in": "r²SCAN", "starting_structure": "a calculated one from the Alexandria database"}, "ground_state": {"method": "r²SCAN", "program": "dft", "energy_above_hull_meV_per_atom": 76, "magnetic_order": "none"}, "notes_on_the_results": {"notes": ["On their own k-mesh, these sums have 1.01 states per eV and atom at the Fermi level.", "The resistivity times λ is 15.7 × 10⁻¹⁶ Ω m² in the ab plane and 13.9 along c, with a harmonic mean of 15.0."]}, "run_times": {"this_property": ["r²SCAN single point with band energies (10 atoms, 300 k-points, bands at 58 k-points): 20 s on 4 vCPUs (AMD EPYC).", "r²SCAN single point with band energies, 9 runs (10 atoms, 300 k-points): from 10 s (bands at 135 k-points) to 27 s (bands at 990 k-points) on 16 vCPUs (AMD EPYC), summing to 2.5 min.", "BoltzTraP2, band interpolation and Boltzmann transport, 5 runs (10 atoms, 8 bands): from 4 s (315 irreducible k-points) to 35 s (1,980 irreducible k-points) on 4 vCPUs (AMD EPYC), summing to 59 s.", "Together these used 44 vCPU-minutes."]}}